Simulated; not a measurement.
{"formula": "TiCrAlC", "space_group": "P6_3mc", "property": "magnetic moments under pressure", "method": {"name": "r²SCAN, from cells of slightly less and more volume with the shape and atoms relaxed, at 0 K", "program": "dft", "known_error": "In our tests of r²SCAN on three strongly magnetic metals, the net moment's fall with pressure was within 12% of the measured one in two of them, but three times too small in YFe₂, and in 29 crystals whose d ln m/d ln V was 1 or more, another meta-GGA found no magnetic order in half, and typically differed by a factor of two in the rest."}, "notes": ["The remaining notes are on the crystal's structure and ground state.", "r²SCAN puts the magnetic metals Cr, Fe and Co too low in energy beside many of their compounds, so one that has been made can seem unstable, most of all where that element is among its competing phases.", "r²SCAN can give a metal moments that are too large, or that the real one lacks, and can choose the wrong order."], "caution": "The crystal's structure or ground state is in some doubt; see the notes after the results.", "structure": {"cell": {"a": 2.954, "c": 13.215}, "sites": [["Ti", "2b", "1/3", "2/3", 0], ["Cr", "2b", "1/3", "2/3", 0.331], ["Al", "2b", "1/3", "2/3", 0.6731], ["C", "2a", 0, 0, 0.409]], "relaxed_in": "r²SCAN", "starting_structure": "a calculated one from the Open Quantum Materials Database"}, "values": {"log_moment_slope_with_log_volume": 3.9, "hydrostatic_bulk_modulus_GPa": 135}, "ground_state": {"method": "r²SCAN", "program": "dft", "energy_above_hull_meV_per_atom": 159, "magnetic_order": "antiferromagnetic"}, "notes_on_the_results": {"notes": ["With 2% less and more volume (steps of 0.02 in ln V), and the shape and atoms relaxed, in the same magnetic order, the pressure changes by +2.84 and −2.58 GPa, which is a bulk modulus of 135 GPa. Each 1% of volume changes a by 0.35% and c by 0.30%.", "The integral of the spin density's size, which is 0.47 μB per atom, changes by −7.95% when squeezed and by +7.64% when stretched, so d ln m/d ln V is 3.90.", "The remaining notes are on the crystal's structure and ground state.", "A non-collinear magnetic order, of which none was calculated, is likely to be lower.", "In its magnetic order, a distortion strains the crystal by up to 0.3%, which is averaged out in the structure that is given."]}, "run_times": {"this_property": ["r²SCAN relaxation in a fixed cell, 6 runs (32 atoms, 240 k-points, spin-polarised): from 46 s (1 step) to 4.3 min (4 steps) on 16 vCPUs, summing to 16 min."]}}